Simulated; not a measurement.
{"fragment": "SiI", "formula": "SiI", "face": "PtSi(011)", "about": "Part of a network of reactions for the thermal atomic layer deposition of PtSi on itself. The slab was cut from the crystal at rev-vdW-DF2's lattice (a = 5.657, b = 3.626, c = 5.967 Å), and is 8.2 Å thick, with its lowest 50% of atoms held and Si outermost. In rev-vdW-DF2 it had the lowest surface energy of 37 endings of 9 low-index faces that aren't polar, each in its smallest cell, at chemical potentials midway between those of the film's equilibria with its two neighbouring solids. In rev-vdW-DF2's tests of this slab with Cl, CO and an adatom, a finer k-mesh than the energies' moved an energy of adsorption by up to 0.02 eV (1.4%), and more held layers by 0.11 eV (9.7%), where the percentages are of those energies' mean size.", "method": "Plane-wave PAW DFT. rev-vdW-DF2 made the structures and vibrations, from starts that learned potentials proposed, and r²SCAN+rVV10, optB88-vdW and RPBE are single points on those structures. optB88-vdW is close kin to rev-vdW-DF2, so their agreement shows little, and RPBE has no dispersion, so it binds large fragments too weakly. A star marks what is adsorbed. Each fragment is alone in its cell on a clean face, where a film that grows is crowded and rough. Energies are electronic, with no zero-point energy unless they say so. The slab is Pt48Si48, with its lowest 48 atoms held, in a cell of 1.58 nm² by 25 Å, with a dipole correction. Its k-mesh is 2×2 shifted for structures and 2×2 shifted for energies, which are extrapolated from a Gaussian smearing of 0.2 eV. Each energy had a search for lower electronic states. rev-vdW-DF2's also tested for a magnet, and the other methods have spin only where it found one. Free molecules and solids were relaxed in rev-vdW-DF2 too, in cells and meshes of their own, and each method has one cutoff for them and the slab. Atoms count as bonded within 1.22 times the sum of their covalent radii plus 0.1 Å, and hollows of different stacking aren't told apart. Wavenumbers are with the slab held still, so by the reduced mass the stretch of a bond to one of its atoms is too low, by up to about half where that atom is much the lighter.", "search": "The learned potential PET-MAD relaxed 40 starts, which were made by docking it at random sites. It then tried 16 changes to the lowest. Another learned potential relaxed 48 more starts. DFT relaxed 5 of the proposed structures.", "known_errors": ["Against 9 binding energies of H, O and small molecules on Ru, Rh and Ir, derived from measurements, the mean absolute error was 0.33 eV (29% of the mean size) in rev-vdW-DF2, 0.49 (43%) in r²SCAN+rVV10, 0.33 (29%) in optB88-vdW and 0.29 (25%) in RPBE. In rev-vdW-DF2, all of them were too strong. RPBE's error is mostly that of NH₃ and two alkanes, which it binds too weakly or not at all. In rev-vdW-DF2, 7 differences between them of over 0.2 eV (0.61 on average) were 25% off, and 100% had the right sign. So rev-vdW-DF2 missed our pass mark (0.2 eV and 25%, with differences under 50% off and 85% right in sign). Trends between faces are barely tested. No measured case had a halogen, a precursor or a large ligand, or was on Mo or a compound.", "A random 75 early fragments were searched again, about three times as hard and from another seed. In rev-vdW-DF2 that found a state over 0.1 eV lower (3% of a mean formation energy) in 6 of them, by at most 0.8 eV. The larger ones among them had had about 50 to 65 starts on PET-MAD, where later ones have 112."], "first_starts_that_became_something_else_on_PET-MAD": {"I* + Si*": 13}, "formation_energy_eV": {"reaction": "SiH4(g) + HI(g) → SiI* + 2.5 H2(g)", "rev-vdW-DF2": -1.32, "r²SCAN+rVV10": -1.29, "optB88-vdW": -1.28, "RPBE": -0.72, "range": "0.60 eV, 52% of their mean size (0.04 eV without RPBE)", "signs": "agree"}, "in_rev-vdW-DF2": {"bonded": "Si to 2 Pt and 1 Si", "bonds_to_the_slab_Å": {"Si1–Si(s)": [2.41], "Si1–Pt(s)": [2.43, 2.47]}, "own_bonds_Å": {"Si1–I2": 2.49}, "bader_charge_e": 0.42, "bader_charges_e": {"Si1": 0.84, "I2": -0.43}, "work_function_eV": {"clean": 5.07, "with_it": 5.05}, "d_band_centre_of_the_bonded_atoms_when_clean_eV": -3.4, "largest_move_of_a_slab_atom_Å": 0.27, "wavenumbers_cm-1": "22 29 86 198 297 387", "poses_and_their_eV_above_it_on_the_structures_mesh": [["Si to 2 Pt and 1 Si", 0.0], ["Si to 1 Pt and 1 Si; I to 1 Si", 0.17]], "structure_Å": "Si1 0.00 0.00 0.85; I2 0.96 0.99 2.92; Pt(s) 1.30 0.31 -1.23; Pt(s) -1.48 1.15 -0.70; Si(s) 1.01 -2.01 0.01"}, "doubts": ["Some of these results are doubtful; see the notes after them."], "notes_on_the_results": {"doubts": ["In DFT 2 of its 5 starts didn't stay whole, and the lowest of those became I* + Si*, so this minimum may be a high and short-lived one, whose energy is no guide to how strongly the face binds it."]}, "run_times": ["a search for a fragment's poses with the learned potential PET-MAD (98 atoms): 137 s on 16 vCPUs (AMD EPYC).", "relaxations with a learned potential, and not DFT (98 atoms): 6 s on one shared H100.", "rev-vdW-DF2 relaxation of a slab, 6 runs (96 to 98 atoms): 43 to 438 s each on 16 vCPUs (AMD EPYC, Intel Xeon).", "rev-vdW-DF2 single point on a slab, with a search for lower electronic states, 3 runs (96 to 98 atoms): 25 to 532 s each on 16 vCPUs (AMD EPYC, Intel Xeon).", "r²SCAN+rVV10 single point on a slab, with a search for lower electronic states, 2 runs (96 to 98 atoms): 137 to 176 s each on 16 vCPUs (AMD EPYC).", "optB88-vdW single point on a slab, with a search for lower electronic states, 2 runs (96 to 98 atoms): 42 to 48 s each on 16 vCPUs (AMD EPYC).", "RPBE single point on a slab, with a search for lower electronic states, 2 runs (96 to 98 atoms): 25 to 64 s each on 16 vCPUs (AMD EPYC, Intel Xeon).", "rev-vdW-DF2 force constants of an adsorbate by finite differences in the DFT code (98 atoms): 350 s on 16 vCPUs (Intel Xeon)."]}